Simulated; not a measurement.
{"material": "amorphous Hf₆₄Al₂₉Zr₇ oxide", "nominal_atomic_percent": {"Al": 10.16, "Hf": 22.42, "O": 64.97, "Zr": 2.45}, "how_its_cells_were_made": "The learned potential PET-MAD-S 1.6 cooled 6 melts of about 99 atoms (starting temperature 4000 to 4400 K) at 87 to 98 K/ps, with its pressure corrected to DFT's, to 45% of their starting temperature, and then to 300 K in a few ps. VASP, in r²SCAN+rVV10 without spin, then relaxed each glass's atoms and volume at 0 K. Springs kept the hot anions from pairing. So fast a quench leaves more disorder than a real glass has, and the composition may really crystallise or unmix.", "cell": "Number 5 of 6. One cell's values scatter about the glass's.", "atoms_in_the_cell": {"Al": 10, "Hf": 22, "O": 63, "Zr": 2}, "structure": {"method": "A learned potential's quench, last relaxed in r²SCAN+rVV10 by our DFT code.", "cubic_cell_side_angstrom": 10.596, "positions_angstrom": {"Al": [[5.69, 3.57, 9.31], [1.89, 9.19, 3.46], [7.58, 1.5, 3.06], [8.94, 3.7, 4.87], [2.73, 7.08, 1.59], [9.56, 8.4, 2.66], [2.87, 5.72, 9.09], [2.69, 10.08, 0.6], [9.79, 0.25, 4.14], [9.25, 9.54, 6.99]], "Hf": [[6.61, 9.63, 4.67], [1.5, 2.91, 4.06], [0.78, 6.14, 4.32], [7.41, 8.53, 0.6], [3.71, 7.75, 5.91], [6.82, 7.83, 7.67], [6.75, 0.93, 10.48], [1.21, 0.45, 6.3], [9.67, 2.64, 1.69], [4.39, 10.48, 7.92], [8.55, 4.09, 9.75], [10.53, 6.3, 0.35], [1.03, 3.35, 8.89], [4.29, 4.66, 3.57], [7.52, 6.64, 3.65], [10.17, 0.44, 9.44], [3.55, 2.51, 1.02], [1.87, 8.69, 8.73], [3.71, 3.19, 6.87], [6.35, 4.71, 5.96], [9.33, 5.93, 7.25], [5.22, 5.84, 0.61]], "O": [[2.77, 7.1, 7.84], [8.04, 0.63, 4.7], [2.59, 2.02, 5.64], [5.02, 8.57, 7.23], [1.03, 7.7, 10.11], [2.31, 0.07, 4.28], [2.13, 7.76, 4.52], [6.54, 7.72, 9.63], [7.36, 2.52, 8.98], [3.47, 6.77, 0.0], [6.72, 4.7, 10.26], [3.5, 0.66, 1.57], [4.54, 5.96, 5.72], [3.62, 1.66, 8.04], [4.35, 4.79, 9.49], [9.78, 4.06, 8.01], [4.7, 4.17, 1.6], [0.11, 1.62, 4.88], [1.3, 5.17, 9.87], [4.86, 3.36, 5.14], [10.57, 4.22, 4.51], [2.36, 4.35, 7.73], [2.68, 9.69, 6.88], [9.19, 6.02, 9.39], [5.96, 0.79, 3.36], [3.46, 9.66, 9.6], [9.35, 7.9, 1.02], [7.73, 3.06, 6.01], [7.57, 2.1, 1.25], [8.35, 5.36, 5.34], [0.95, 2.64, 2.21], [0.17, 9.49, 3.18], [0.3, 6.42, 6.21], [9.24, 0.8, 2.53], [9.94, 2.39, 10.18], [4.59, 9.28, 4.58], [0.83, 1.57, 7.92], [2.17, 2.64, 10.3], [7.86, 8.82, 3.1], [8.42, 3.1, 3.35], [5.11, 2.2, 10.35], [6.73, 6.86, 1.69], [9.43, 4.55, 0.95], [2.55, 8.81, 1.86], [6.75, 7.6, 5.17], [3.44, 2.68, 3.18], [9.57, 6.87, 3.55], [7.43, 9.64, 6.56], [5.6, 3.55, 7.52], [1.17, 6.39, 2.1], [5.36, 0.7, 6.07], [6.29, 5.07, 3.88], [6.14, 9.97, 0.9], [8.97, 0.61, 7.69], [2.37, 4.8, 4.29], [4.09, 6.42, 2.49], [0.24, 9.62, 7.99], [8.48, 10.24, 10.25], [8.86, 7.9, 7.53], [1.12, 10.37, 10.43], [7.11, 5.87, 7.48], [10.25, 9.86, 5.59], [6.21, 0.24, 8.58]], "Zr": [[7.24, 1.34, 7.04], [4.18, 0.95, 4.29]]}}, "density": {"method": "The volume that VASP's r²SCAN+rVV10 gave after the learned potential's quench.", "known_error": "It was 4% from the measured density (root mean square) in 45 oxide glasses and dense films.", "g_per_cm3": 7.52}, "thermal_conductivity": {"method": "Calculated by the harmonic theory of Allen and Feldman, in r²SCAN+rVV10 without spin, by our plane-wave PAW DFT code. That relaxed the cell's atoms again at its volume, to 0.003 eV/Å, and found its force constants by perturbation theory, at 500 eV and Γ. They were interpolated to 4×4×4 wavevectors, with the long-ranged forces of the Born charges. A mode's diffusivity sums its couplings to the others by the heat flux, and we gave that sum's delta function a Gaussian's standard deviation of 1.3 meV, which is four spacings of the lower half of the modes. The modes have Bose–Einstein statistics, and the structure is frozen at every temperature. Anharmonicity, the long free paths of sound waves, any electrons' heat and a film's interfaces are left out.", "known_error": "It usually reads low, and it failed its check on films. For about 55 bulk oxide glasses at room temperature, it gave a median 0.8 of the measured value, and 0.65 to 1.1 for eight in ten. About a quarter of those were measured as diffusivities, which we multiplied by our own heat capacities. For 19 oxide and nitride films the median was 0.8 too, but that range was 0.5 to 1.6, and it predicted the changes between one laboratory's films no better than assuming none. In–Zn and In–Ga–Zn oxides read 0.45 to 0.75, and no oxide of Hf or Zr could be checked. Other temperatures are nearly unchecked, and the cold values can be much lower still, as Si₃N₄'s was at 100 K.", "at_300_k_w_per_m_k": 0.805, "along_x_y_and_z_at_300_k_w_per_m_k": [0.892, 0.789, 0.734], "by_temperature_w_per_m_k": {"100 K": 0.38, "150 K": 0.533, "200 K": 0.651, "250 K": 0.74, "300 K": 0.805, "400 K": 0.888, "500 K": 0.936, "600 K": 0.965}}, "dielectric_response": {"method": "Perturbation theory in r²SCAN+rVV10 by our DFT code, on a shifted 2×2×2 mesh, with the ions' part from the harmonic modes at Γ. One soft mode can dominate that part in a cell.", "known_error": "These weren't themselves checked against measurements. In 356 oxide cells both constants were a median 2% above those of a method in VASP, whose static constant erred by about 25% against measured oxides. That one was 1.6 to 1.8 times too high for five of nine films with much La or Zr, and only 0.4 to 0.6 of the four highest measured constants, those of Nb₂O₅, SrTa₂O₆, LaLuO₃ and a bismuth borate.", "electronic_dielectric_constant": 3.9, "static_dielectric_constant": 17.9, "mean_born_charges_e": {"Al": 2.95, "Hf": 4.85, "O": -2.32, "Zr": 5.0}}, "run_times": ["r²SCAN+rVV10 relaxation, perturbation theory with a field and Allen–Feldman sums in our DFT code (97 atoms): 604 s on 16 vCPUs (AMD EPYC)."]}